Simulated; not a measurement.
{"formula": "Ba3Rh2Sn4", "space_group": "C2/m", "property": "optical response and colour of a metal", "method": {"name": "r²SCAN", "program": "dft", "known_error": "In our tests on 21 metals, its reflectance near 633 nm missed the measured one by 4 percentage points in the median, but by 19 to 28 in copper, TiN and AuAl₂, and in an earlier test by 38 in VN."}, "notes": ["The spectrum is that of independent particles, without local fields or spin–orbit coupling. The free electrons' damping isn't calculated, but taken as 0.1 eV. The transitions between bands are smeared by 0.1 eV, and their lifetimes, which would smooth peaks and dips, are left out.", "A reflectance is a flat surface's at normal incidence, and the colour is that of its mirror reflection in daylight. They and ε are means over polarisations. The film is free-standing and has that mean ε, and the sunlight is AM1.5G. The sphere is far smaller than the wavelength, and a value for a range is a mean over photon energy.", "The lowest plasmon is taken as the first energy at which ε₁ rises through zero with an ε₂ under 2, or under 5 if that zero is sharp. The strongest peak of energy loss can lie far higher. Over 8 eV ε₁ often grazes zero, so the plasmon can be many eV wide, and another zero could have counted. Its energy hasn't been tested against measurement."], "values": {"unscreened_plasma_energy_of_free_electrons_eV": 2.33, "least_unscreened_plasma_energy_over_polarisations_eV": 1.75, "polarisation_of_plasmon_and_onset": "in the direction in which the crystal conducts best", "lowest_plasmon_eV": 11.02, "interband_onset_eV": null, "reflectance_percent": {"450 nm": 41, "550 nm": 44, "633 nm": 45, "650 nm": 45}, "permittivity_at_633_nm": {"ε1": 2.4, "ε2": 15}, "interband_ε2": {"0.5 eV": 36, "0.75 eV": 26, "1 eV": 24, "1.25 eV": 19, "1.5 eV": 17, "2 eV": 14, "3 eV": 9.6, "5 eV": 6.5}, "colour_CIELAB": {"L*": 72, "a*": 1, "b*": 4, "C*": 4}, "sunlight_absorbed_by_an_opaque_piece_percent": 53, "daylight_through_a_10_nm_film_percent": 35, "width_of_hyperbolic_range_eV": 0.0, "absorption_of_a_small_sphere_in_water_um2_per_um3": {"400 to 700 nm": 18, "700 to 1350 nm": 7.1}, "mean_interband_ε2_from_800_to_2500_nm": 23}, "structure": {"cell": {"a": 12.7, "b": 4.775, "c": 9.138, "beta": 101.91}, "sites": [["Ba", "2a", 0, 0, 0], ["Ba", "4i", 0.4005, 0, 0.3087], ["Rh", "4i", 0.2863, 0, 0.6236], ["Sn", "4i", 0.1292, 0, 0.3902], ["Sn", "4i", 0.2834, 0, 0.9141]], "relaxed_in": "r²SCAN", "starting_structure": "a calculated one from the Alexandria database"}, "ground_state": {"method": "r²SCAN", "program": "dft", "energy_above_hull_meV_per_atom": 59, "magnetic_order": "none"}, "notes_on_the_results": {"notes": ["The free electrons' plasma energy is 2.33 eV (2.6 at 32° from a, 2.5 along b and 1.8 at 44° from c). The plasmon is given for light polarised in the direction in which the crystal conducts best. That polarisation's ε₁ first rises through zero at 0.65 eV, but with an ε₂ of 31 that is too damped to count as a plasmon. The lowest zero that is sharp, or has little loss, is the plasmon at 11.02 eV.", "For light polarised in the direction in which the crystal conducts best, the ε₂ of the transitions between bands is already over 1 at 0.3 eV, the lowest energy that is looked at, so no onset is given. A clear window, in which it stays under 1 just above the plasmon, is looked for only where the plasmon lies under 5 eV.", "At 633 nm, by axis, ε is 0.09 + 16i at 5° from c, 0.22 + 18i along b and 6.8 + 9.6i nearly perpendicular to the bc plane. Depending on the polarisation, the reflectance runs from 35 to 52%, a contrast of 17 points.", "The absorption of a small sphere of it in water has no strong, clear peak between 0.5 and 5 eV, but rises to 73 μm² per μm³ by 5 eV. The sphere's plasmon needs ε₁ near −3.5 and a small ε₂.", "From 1.98 eV to 4.68 eV, ε₁ is negative for one polarisation and positive for another, and that is the widest of several such stretches. But to count as hyperbolic it has to be larger in size than ε₂ in both, and no such range is 0.05 eV wide. Within that stretch it comes nearest at 3.60 eV, where ε is −1.7 + 7.7i along b and 3.4 + 9.0i nearly perpendicular to the bc plane."]}, "run_times": {"this_property": ["r²SCAN single point with independent-particle optics (9 atoms, 225 k-points, 160 bands, k·p interpolation between the k-points): 2.7 min on 4 vCPUs (AMD EPYC)."]}}